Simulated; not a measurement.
{"formula": "Ca3Ni2Zn2P4", "space_group": "P-3m1", "property": "Bader charges", "method": {"name": "r²SCAN, with Bader's analysis of the density", "program": "our DFT code", "known_error": "In our tests on over 100 crystals, our DFT code's and VASP's mean charges of an element differed by 0.01 e in the median, and by about 0.3 e at most, in perchlorates, where our DFT code's match a calculation with all the electrons."}, "notes": ["Sites are numbered by element in the order of the structure's list, and are given only where an element's atoms differ by 0.05 e or more.", "A Bader charge is not an oxidation state: in a salt it's usually smaller, and in an alloy it also counts how the atoms share the space.", "Our own script averages the atoms' charges, and gives any maximum of the density on a bond between two like atoms of a non-metal or metalloid to those atoms.", "Electrons between the atoms, as in an electride, count as an atom's unless the density has a maximum there."], "caution": "The crystal's structure or ground state is in some doubt; see the notes after the results.", "values": {"mean_charges_e": {"Ca": 1.43, "Ni": -0.25, "Zn": 0.62, "P": -1.26}, "charges_of_unlike_sites_e": {"P1": -1.34, "P2": -1.18}, "mean_basin_volumes_Å3": {"Ca": 13.3, "Ni": 16.6, "Zn": 13.4, "P": 25.1}}, "structure": {"cell": {"a": 3.902, "c": 15.189}, "sites": [["Ca", "1a", 0, 0, 0], ["Ca", "2c", 0, 0, 0.272], ["Ni", "2d", "1/3", "2/3", 0.1362], ["Zn", "2d", "1/3", "2/3", 0.5592], ["P", "2d", "1/3", "2/3", 0.3924], ["P", "2d", "1/3", "2/3", 0.8633]], "relaxed_in": "r²SCAN", "starting_structure": "a calculated one, made by putting other elements into a structure from the Materials Project or the Crystallography Open Database and relaxing it with the learned potential PET-OMat"}, "ground_state": {"method": "r²SCAN", "program": "our DFT code", "energy_above_hull_meV_per_atom": 38, "magnetic_order": "ferromagnetic", "kind_of_order_is_decided_in_this_method": false}, "notes_on_the_results": {"notes": ["The remaining notes are on the crystal's structure and ground state.", "The magnetic order is undecided, since the lowest states are too close to rank with confidence. DFT often gives a metal weak moments that the real one lacks, so this one's may not be real."]}, "run_times": {"this_property": ["Our DFT code, r²SCAN single point with Bader charges (11 atoms, 676 k-points, spin-polarised): 42 s on 16 vCPUs (AMD EPYC)."]}}